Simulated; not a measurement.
{"formula": "MgTe2", "space_group": "Pa-3", "property": "point defect", "of": {"defect": "Mg vacancy"}, "method": {"name": "r²SCAN+rVV10 supercell at one k-point, searched from several starting structures in PBEsol, corrected for its size, and set against HSE06's band edges", "program": "VASP 6.6.1, with our DFT code for the band edges and the permittivity, and pydefect 0.10.1 for the correction", "known_error": "This sort of defect wasn't checked systematically, but donors' levels deeper than 0.1 eV were 0.4 eV from measured ones on average, and anion vacancies' 0.6 eV; formation energies were 0.5 eV off for Schottky and Frenkel pairs, nearly all in halides, and a like calculation of neutral oxygen vacancies was 0.8 eV off."}, "notes": ["Charges from +2 to −2 were calculated, in a supercell of 48 atoms whose images lie 12.2 Å apart. There, at one mean-value k-point, away from Γ, VASP relaxed 17 defect structures with PBEsol, and then, with r²SCAN+rVV10, the best at each charge that the defect held. A relaxation stops, often at its first step in the second functional, once it is predicted to gain under 4 meV more in the first or 8 meV in the second, and that gain is counted. One that runs out of steps may have up to 50 meV left. The size correction (after Kumagai and Oba) uses a static permittivity of 12.5.", "Two or more of the vacancy's holes can bond the anions around it in many ways, and the search began from few of those. In our tests on cations' vacancies a wider one lowered some states by over 1 eV, and changed the stable charges of 25 of 38, mostly by adding a positive one low in the gap. So at the charges that hold that many holes the energy may be too high, and a stable charge or a level may be missing or wrong.", "The remaining notes are on the crystal's structure and ground state.", "The gap in r²SCAN+rVV10 is typically 20 to 30% too narrow, by our tests."], "caution": "Some of these results are doubtful; see the notes after them.", "structure": {"cell": {"a": 7.044}, "sites": [["Mg", "4a", 0, 0, 0], ["Te", "8c", 0.3868, 0.3868, 0.3868]], "relaxed_in": "r²SCAN+rVV10", "starting_structure": "a measured one from the Crystallography Open Database"}, "values": {"host_band_gap_eV": 1.82, "stable_charges": [0, -1, -2], "further_charges_may_be_stable": true, "transition_levels": [{"charges": "0/-1", "above_valence_band_eV": 0.25, "below_conduction_band_eV": 1.57, "kind": "probably a shallow acceptor"}, {"charges": "-1/-2", "above_valence_band_eV": 0.48, "below_conduction_band_eV": 1.34}], "formation_energy_with_fermi_level_at_valence_band_top_eV": {"+2": 2.43, "0": 1.89, "-1": 2.15, "-2": 2.62}, "formation_energy_with_fermi_level_in_mid_gap_eV": 0.81, "growth_for_these_energies": {"favours_the_defect": "most", "chemical_potentials_from_elements_at_0_K_eV": {"Mg": -2.15}, "in_equilibrium_with": ["elemental Te"]}, "opposite_growth": {"chemical_potentials_from_elements_at_0_K_eV": {"Mg": -1.97}, "in_equilibrium_with": ["solid MgTe from the Materials Project"], "adds_to_formation_energy_eV": 0.18}, "unpaired_electrons": {"0": 0, "-1": 1, "-2": 0}}, "ground_state": {"method": "r²SCAN+rVV10", "program": "our DFT code", "energy_above_hull_meV_per_atom": 0, "magnetic_order": "none"}, "notes_on_the_results": {"notes": ["Aligned by the mean electrostatic potential, HSE06's valence-band top lies 0.27 eV below r²SCAN+rVV10's, and its conduction-band bottom 0.22 eV above r²SCAN+rVV10's, whose gap is 1.34 eV with the supercell's settings. These values leave out spin–orbit coupling, which narrows the ground state's gap by 0.07 eV. Unless it is said below, a deep level stays put while those edges move, so its depth changes by that edge's shift.", "At a charge of 0 and −1 the hole has a wide orbital made of the band's own states, so that hole's energy is counted from the valence-band top, and moves with it from r²SCAN to HSE06.", "At a charge of 0, its 6 nearest Te (at first 2.95 Å away) move about 0.1 Å inwards. At a charge of −1, with one unpaired electron and 39% of the atoms' spin on four Te, its 6 nearest Te (at first 2.95 Å away) move about 0.05 Å inwards. At a charge of −2, its 6 nearest Te (at first 2.95 Å away) move about 0.05 Å inwards.", "At a charge of +2 it or the atoms near it can rearrange, but the best such structure that was found misses being stable by 0.54 eV where it comes nearest: its 6 nearest Te (at first 2.95 Å away) move by up to 0.6 Å inwards.", "The following capture's numbers are only for information, and aren't settled, since a carrier has a wide orbital, which so small a cell confines. At a charge of −1 the defect can capture an electron from the conduction-band bottom, which frees 1.34 eV. The atoms then move, by 1.3 amu^½ Å in mass-weighted distance, and give 0.08 eV to phonons, so the emission peaks at 1.26 eV. Of that relaxation, 0.06 eV is the correction for the cell's size, mostly for the ions' polarisation beyond it. The motion and its forces are only those within the cell. They relax too little within the cell for the phonons' energy to be told from noise, but by a classical estimate the band is 0.15 eV wide at half its height at 300 K. As it came, that energy is 17 meV, for a Huang–Rhys factor of 4.7, which is only for information. The two states' parabolas cross 4.9 eV up, which is the classical barrier to capture without light. Any error in HSE06's gap passes into these energies.", "With the Fermi level at the valence-band top, the formation energy is 2.03 eV at a charge of +1. By these runs that charge is never stable, and in a larger cell the defect may not keep it.", "With the Fermi level less than 0.51 eV below the conduction-band bottom its energy is below zero, so it would form until it had pushed the Fermi level back.", "The level (0/−1) is probably shallow, since nearly all of its depth is the correction for the cell's size. The charge −1 is stable by only 0.11 eV, which is within this method's error, so it may not be stable at all."]}, "run_times": {"this_property": ["Our DFT code, r²SCAN single point, 2 runs (12 atoms): 5 s (32 k-points) and 13 s (108 k-points) on 4 vCPUs.", "Our DFT code, r²SCAN single point with band energies, 3 runs (12 atoms): from 7 s (32 k-points, bands at 9 k-points) to 11 s (32 k-points, bands at 33 k-points) on 4 vCPUs, summing to 26 s.", "Our DFT code, HSE06 single point with band energies (12 atoms, 54 k-points, bands at 1 k-point): 61 s on 16 vCPUs (AMD EPYC).", "Our DFT code, r²SCAN DFPT Γ-point phonons, permittivity and Born charges with their ground state (12 atoms, 5×5×5 k-mesh, further k-points of its own for the field's response): 54 s on 16 vCPUs (AMD EPYC).", "pydefect, finite-size charge corrections, 19 runs: 2 to 4 s each on 4 vCPUs (AMD EPYC), summing to 48 s.", "Its runs, timed or not, include those on the perfect crystal, and any on an element, but not those behind its hull of competing phases."]}}